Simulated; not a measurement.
{"formula": "CH4Co2O7P2", "space_group": "C2/c", "property": "band gap and magnetic moments under pressure", "method": {"name": "r²SCAN+rVV10, from cells of slightly less and more volume with the shape and atoms relaxed, at 0 K", "program": "dft", "known_error": "In our tests of r²SCAN on nine mostly stiff crystals without moments, the gap's dE/d ln V was on average 1.0 eV from the measured one and its dE/dP 7 meV per GPa, though a soft crystal's error per GPa can be many times that, and those tests say nothing of a magnet's slopes."}, "notes": ["The remaining notes are on the crystal's structure and ground state.", "Without a U, the gap in r²SCAN+rVV10 of a compound with moments on an open d shell can be several times too narrow.", "r²SCAN+rVV10 can choose the wrong magnetic order, or give one to a crystal that really has none."], "values": {"gap_slope_with_pressure_meV_per_GPa": -12.5, "gap_slope_with_log_volume_eV": 1.02, "least_direct_gap_slope_with_log_volume_eV": 1.02, "log_moment_slope_with_log_volume": 0.02, "hydrostatic_bulk_modulus_GPa": 81.5}, "structure": {"cell": {"a": 18.742, "b": 8.201, "c": 8.863, "beta": 106.86}, "sites": [["Co", "4c", 0.25, 0.25, 0], ["Co", "4e", 0, 0.5263, 0.25], ["Co", "8f", 0.1844, 0.3876, 0.4339], ["H", "8f", 0.0672, 0.3031, 0.5415], ["H", "8f", 0.0616, 0.0739, 0.1771], ["H", "8f", 0.0926, 0.0402, 0.0089], ["H", "8f", 0.1438, 0.2309, 0.6489], ["C", "8f", 0.1037, 0.1081, 0.1194], ["P", "8f", 0.0931, 0.3222, 0.0749], ["P", "8f", 0.1946, 0.0438, 0.243], ["O", "8f", 0.0199, 0.3439, 0.9429], ["O", "8f", 0.0883, 0.4085, 0.2278], ["O", "8f", 0.1177, 0.272, 0.5414], ["O", "8f", 0.1592, 0.3825, 0.0235], ["O", "8f", 0.1843, 0.1248, 0.8065], ["O", "8f", 0.2217, 0.1708, 0.3731], ["O", "8f", 0.2467, 0.0427, 0.1377]], "relaxed_in": "r²SCAN+rVV10", "starting_structure": "a measured one from the Crystallography Open Database"}, "ground_state": {"method": "r²SCAN+rVV10", "program": "dft", "energy_above_hull_meV_per_atom": 37, "band_gap_eV": 1.55, "magnetic_order": "antiferromagnetic"}, "notes_on_the_results": {"notes": ["With 2% less and more volume (steps of 0.02 in ln V), and the shape and atoms relaxed, in the same magnetic order, the pressure changes by +1.71 and −1.55 GPa, which is a bulk modulus of 81.5 GPa. Each 1% of volume changes a by 0.34%, b by 0.38% and c by 0.28%, and the angles too.", "The r²SCAN+rVV10 gap changes by −19 meV when squeezed and by +22 meV when stretched, so dE/d ln V is 1.02 eV and dE/dP is −12.5 meV per GPa.", "The gap stays direct, so the least direct gap has nearly the same slope.", "The integral of the spin density's size, which is 0.38 μB per atom, changes by −0.05% when squeezed and by +0.04% when stretched, so d ln m/d ln V is 0.02."]}, "run_times": {"this_property": ["r²SCAN+rVV10 relaxation in a fixed cell, 7 runs (128 atoms, 32 k-points, spin-polarised): from 3.8 min (2 steps) to 14 min (6 steps) on 16 vCPUs (Intel Xeon), summing to 61 min.", "r²SCAN+rVV10 single point with band energies, 3 runs (128 atoms, 32 k-points, bands at 32 k-points, spin-polarised): 3.0 to 5.9 min each on 16 vCPUs (Intel Xeon), summing to 13 min.", "Together these used 20 vCPU-hours."]}}